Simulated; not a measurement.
{"formula": "Cr2Pd6Cu", "space_group": "Fmmm", "property": "relaxed structure and formation energy", "method": {"name": "r²SCAN", "program": "dft", "known_error": "On magnetic metals in our tests, it missed measured formation enthalpies by 0.08 eV per atom and volumes by 2% on average."}, "notes": ["A learned potential took the relaxation's first steps, and DFT finished it. No distortion of lower symmetry was looked for, except any that an order of spins or orbitals brings, so the crystal may be unstable against one.", "The hull is built from a list of measured and predicted phases of these elements, in the same method. Most of those were relaxed by a learned potential and then loosely by DFT, which in a few left the potential's cell as it was.", "In our tests the cohesive energies of 22 transition metals missed by 0.4 eV per atom on average, and a compound carries its elements' errors in proportion.", "The states at the Fermi level are averaged over about 0.1 eV.", "A label such as Pd1 counts that element's sites, in the structure's order.", "Our list of phases has no other structure of this formula, so none was compared.", "r²SCAN puts the magnetic metals Cr, Fe and Co too low in energy beside many of their compounds, so one that has been made can seem unstable, most of all where that element is among its competing phases. In our tests, the formation energies of CoSb, Co₂P, Zr₂Co, HfCo₂, FeGe, FeSi and Cr₃Si lay about 0.1 to 0.2 eV per atom above measured ones, but those of Pt's alloys with Cr or Fe (CrPt₃, FePt, FePt₃ and Fe₃Pt) lay about as far below.", "r²SCAN can give a metal moments that are too large, or that the real one lacks, and can choose the wrong order."], "values": {"formation_energy_eV_per_atom": -0.143, "energy_above_hull_meV_per_atom": 10, "cohesive_energy_eV_per_atom": 4.08, "band_gap_eV": 0.0, "states_at_fermi_level_per_eV_per_atom": 0.76, "unenhanced_sommerfeld_coefficient_mJ_per_K2_per_mol_of_atoms": 1.79, "density_g_per_cm3": 10.38, "volume_Å3_per_atom": 14.32, "magnetic_order": "antiferromagnetic", "kind_of_order_is_decided_in_this_method": true, "net_moment_μB_per_formula_unit": 0.0, "dimensions_of_bonding": 3, "is_polar": false, "nearest_neighbours_Å": {"Cr–Pd": 2.63, "Pd–Cu": 2.65}, "neighbours": {"Cr": "8 Pd (2 at 2.63, 4 at 2.65 and 2 at 2.68 Å), 2 Cu at 2.75 Å and 2 Cr at 2.80 Å [cuboctahedron]", "Pd1": "2 Cr at 2.63 Å, 2 Cu at 2.66 Å and 8 Pd (4 at 2.76, 2 at 2.81 and 2 at 2.82 Å) [cuboctahedron]", "Pd2": "1 Cu at 2.65 Å, 3 Cr (2 at 2.65 and 1 at 2.68 Å) and 8 Pd at 2.76 to 2.83 Å [cuboctahedron]", "Cu": "8 Pd (4 at 2.65 and 4 at 2.66 Å) and 4 Cr at 2.75 Å [cuboctahedron]"}, "shortest_distances_of_other_pairs_Å": {"Cu–Cu": 3.92}, "lowest_mixture_of_other_formulas": [{"formula": "CrPd3", "space_group": "Pm-3m", "share_of_atoms": 0.556, "formation_energy_eV_per_atom": -0.161, "structure_is_from": "the Materials Project"}, {"formula": "CrPd2", "space_group": "Immm", "share_of_atoms": 0.25, "formation_energy_eV_per_atom": -0.161, "structure_is_by_analogy": true}, {"formula": "Pd3Cu4", "space_group": "R-3", "share_of_atoms": 0.194, "formation_energy_eV_per_atom": -0.121, "structure_is_from": "Alexandria"}], "energy_above_that_mixture_meV_per_atom": 10}, "structure": {"cell": {"a": 3.916, "b": 11.231, "c": 11.724}, "sites": [["Cr", "8i", 0, 0, 0.3356], ["Pd", "8h", 0, 0.3403, 0], ["Pd", "16m", 0, 0.1596, 0.1662], ["Cu", "4a", 0, 0, 0]], "relaxed_in": "r²SCAN", "before_relaxation": {"source": "a calculated one from the Alexandria database", "space_group": "Fmmm", "cell": {"a": 3.985, "b": 11.127, "c": 11.954}, "sites": [["Cr", "8i", 0, 0, 0.3406], ["Pd", "8h", 0, 0.3399, 0], ["Pd", "16m", 0, 0.1563, 0.1678], ["Cu", "4a", 0, 0, 0]]}}, "notes_on_the_results": {"notes": ["The formation energy is relative to antiferromagnetic bcc Cr, fcc Pd (ferromagnetic in r²SCAN, unlike the real metal; the moments lower it by about 10 meV per atom) and fcc Cu."]}, "run_times": {"relaxation_and_ground_state": ["The learned potential PET-OMat, first guess at the structure, which DFT may not use (9 atoms): 14 s on 4 vCPUs (AMD EPYC).", "r²SCAN single point, 4 runs (9 atoms, spin-polarised): from 35 s (81 k-points) to 82 s (375 k-points, light settings) on 4 vCPUs (Intel Xeon), summing to 4.2 min.", "r²SCAN single point, 10 runs (spin-polarised): from 22 s (18 atoms, 180 k-points, light settings) to 94 s (9 atoms, 648 k-points) on 16 vCPUs (Intel Xeon), summing to 8.3 min.", "r²SCAN relaxation, 2 runs (spin-polarised): 1.7 min (9 atoms, 375 k-points, 8 steps) and 2.7 min (18 atoms, 168 k-points, 9 steps) on 16 vCPUs (Intel Xeon).", "r²SCAN single point with band energies (18 atoms, 324 k-points, bands at 139 k-points, spin-polarised): 91 s on 16 vCPUs (Intel Xeon).", "Together these used 4.1 vCPU-hours."]}}